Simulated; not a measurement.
{"material": "amorphous Ta₄₉Ti₃₄B₁₇", "nominal_atomic_percent": {"B": 17.0, "Ta": 49.0, "Ti": 34.0}, "how_its_cells_were_made": "The learned potential PET-MAD-S 1.6 cooled 6 melts of about 100 atoms (starting temperature 4500 K) at 120 K/ps, with its pressure corrected to DFT's, to 45% of their starting temperature, and then to 300 K in a few ps. VASP, in r²SCAN at one k-point, without spin, then relaxed each glass's atoms and volume at 0 K. So fast a quench leaves more disorder than a real glass has, and the composition may really crystallise or unmix.", "cell": "Number 6 of 6. One cell's values scatter about the glass's.", "atoms_in_the_cell": {"B": 17, "Ta": 49, "Ti": 34}, "structure": {"method": "A learned potential's quench, relaxed in r²SCAN by VASP.", "cubic_cell_side_angstrom": 11.689, "positions_angstrom": {"B": [[7.99, 7.7, 0.77], [1.21, 4.29, 0.25], [1.3, 1.53, 3.78], [0.98, 7.29, 10.51], [7.35, 11.19, 10.45], [9.29, 3.44, 5.77], [8.65, 10.39, 4.13], [7.98, 7.13, 6.32], [0.51, 8.45, 7.37], [6.99, 1.95, 2.81], [4.32, 7.47, 9.94], [10.25, 2.26, 1.68], [1.85, 7.52, 2.99], [0.06, 1.2, 6.92], [9.51, 11.41, 5.17], [7.3, 4.89, 0.17], [0.7, 8.64, 11.41]], "Ta": [[7.25, 1.68, 9.9], [7.14, 4.53, 9.48], [1.21, 6.47, 1.03], [6.48, 11.49, 8.02], [1.31, 3.11, 5.68], [10.61, 4.56, 0.9], [4.57, 5.52, 8.87], [0.66, 5.99, 6.9], [9.3, 0.56, 11.51], [0.06, 2.24, 11.49], [3.42, 6.74, 6.23], [8.99, 9.59, 1.85], [11.27, 10.57, 6.66], [5.05, 10.43, 5.81], [10.99, 10.32, 11.47], [9.1, 10.53, 8.97], [2.49, 9.41, 6.55], [2.12, 4.25, 8.46], [3.28, 4.34, 1.58], [3.33, 2.75, 3.88], [0.02, 5.27, 9.99], [9.56, 3.2, 9.78], [7.32, 0.6, 5.17], [6.24, 5.49, 6.87], [3.83, 7.09, 1.73], [9.23, 5.41, 7.7], [7.86, 5.37, 4.77], [1.03, 9.89, 9.11], [11.03, 3.27, 7.49], [10.19, 7.74, 6.48], [2.98, 8.86, 11.11], [1.98, 5.52, 4.04], [11.66, 0.39, 2.08], [6.55, 9.94, 3.49], [11.22, 0.65, 9.17], [10.84, 1.59, 4.78], [8.59, 5.88, 1.97], [5.01, 8.33, 7.9], [8.95, 0.59, 2.8], [6.03, 7.82, 5.35], [2.75, 2.84, 10.82], [6.28, 4.4, 2.2], [5.67, 9.63, 10.15], [8.79, 8.01, 4.2], [2.47, 1.3, 1.67], [9.28, 0.89, 7.2], [6.06, 6.74, 11.32], [5.04, 2.07, 1.37], [2.07, 1.46, 8.36]], "Ti": [[1.82, 11.65, 11.02], [8.91, 3.28, 3.35], [3.89, 10.62, 1.5], [1.22, 9.35, 1.87], [7.45, 2.9, 7.19], [1.93, 0.44, 5.87], [4.48, 1.27, 6.34], [6.07, 3.09, 4.71], [4.98, 0.48, 3.54], [10.82, 4.89, 4.9], [8.37, 9.1, 10.91], [6.09, 9.14, 0.92], [4.9, 2.58, 8.62], [3.69, 8.69, 3.85], [11.22, 6.9, 3.03], [0.89, 8.14, 4.97], [0.61, 3.4, 2.68], [8.14, 9.71, 6.32], [2.93, 5.83, 10.9], [7.61, 7.53, 8.55], [10.48, 7.56, 0.41], [8.08, 2.85, 0.73], [4.78, 0.48, 10.78], [10.89, 10.1, 3.9], [2.13, 10.99, 3.8], [2.25, 7.37, 8.69], [3.67, 10.86, 8.52], [4.79, 5.56, 4.18], [6.85, 0.01, 1.02], [5.3, 3.84, 11.2], [10.69, 7.92, 9.18], [3.86, 3.99, 6.35], [8.98, 6.06, 10.64], [6.52, 7.31, 2.66]]}}, "density": {"method": "The volume that VASP's r²SCAN gave after the learned potential's quench.", "known_error": "Against 31 measured amorphous metals it was 3% high on average, and its root-mean-square error in a change was 9%.", "g_per_cm3": 11.1}, "resistivity": {"method": "Calculated by the Kubo–Greenwood formula, in r²SCAN without spin, by our plane-wave PAW DFT code, at 500 eV on a shifted 3×3×3 mesh. The formula's delta function is broadened to a half-width of 0.1 eV at 1/e of its height. The conductivity is averaged over the axes. The structure is VASP's relaxed one, with no thermal motion, so the temperature enters only by the Fermi function. Spin–orbit coupling, localisation beyond the cell, and a real sample's impurities, voids and surfaces are left out.", "known_error": "It narrowly missed our bar on 93 measured amorphous metals with under 40% of Mn, Fe and Co. It was about 10% low on average, and the root-mean-square error of the logarithm was 26% (32% among films), against 53% for one constant. By a split made afterwards, the 71 that are based on transition metals give 21% against 28%, with 83% of clearly different pairs in the right order, where our bar is 85%. All ten that measure over 300 µΩ cm came out at 0.4 to 0.7 of that. Only one of the 93 held nitrogen, and none was a boride or phosphide of an early transition metal.", "cautions": ["Some of these results are doubtful; see the notes after them."], "at_300_k_microohm_cm": 164.0, "at_other_broadenings_microohm_cm": {"0.05 eV": 171.0, "0.2 eV": 158.0, "0.4 eV": 150.0}, "notes_on_the_results": {"cautions": ["In this cell, the program found no broadening at which the conductivity is level at 300 K.", "Among the checked alloys that were calculated at 100 to 200 µΩ cm, one constant did as well as this method (22%), so a small difference from another such alloy may not be real."]}}, "density_of_states": {"method": "Our sums over the same levels, in r²SCAN without spin, by our plane-wave PAW DFT code, each broadened by exp(−x²/s²) with s = 0.15 eV, and counting both spins.", "known_error": "It wasn't checked against measurements. A measured Sommerfeld coefficient is larger than the bare one, by the electrons' coupling to vibrations and spins.", "at_the_fermi_level_per_ev_and_atom": 0.84}, "run_times": ["r²SCAN ground state and Kubo–Greenwood sums in our DFT code (100 atoms): 301 s on 16 vCPUs (AMD EPYC)."]}